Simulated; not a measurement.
{"material": "amorphous SiO₂/largely crystalline HfO₂ with an oxide layer of 75% Ho and 25% Ce", "family": "dipole layers between amorphous silica and largely crystalline hafnia", "design": {"dopant": "Ho", "codopant": "Ce", "share": 25}, "added_cations_1e14_per_cm2": {"Ce": 1.81, "Ho": 5.44}, "method": "Learned potentials made this structure. NEP89 quenched the two films, and PET-MAD relaxed them, and then, with every mass set to 25 u, melted the middle of the stack at 5000 K, held it at 3200 K for 4.5 ps, cooled it to 1400 K in 9 ps and then to 100 K, and relaxed it. r²SCAN in our DFT code at 500 eV (PAW, Γ point, dipole correction) then relaxed it for up to 12 steps, towards 0.12 eV/Å. Atoms tagged 0 stayed where the potentials put them, and those tagged 2 moved as one body. The undoped stacks' and crystalline oxides' values were calculated beforehand in our DFT code, with the same PAW files. A threshold shift is the vacuum step of a blank, which is the same stack with a layer of HfO₂, less this stack's. The learned potential is poor for open 4f shells, so it melted Y in place of Ho, and only the DFT relaxation tells the two apart. There Ho is trivalent, with its 4f electrons held in the core, so their levels are left out of the gap.", "check_against_measurements": "This method missed its check: for six elements, differences between mean shifts were 0.32 V off, where 0.25 was allowed and predicting no change gives 0.44. That supports a large change's direction, and not its size. The other quantities are unchecked. No measured shift was compared for Ce. No measured shift was compared for Ho.", "limits": "There is no silicon channel, gate metal or fixed charge, and the layer was put at the interface by hand. The potentials have no explicit long-range electrostatics. PET-MAD's energies favour large dipoles more than r²SCAN's do, so it probably exaggerates differences between layers. The slab's free faces can set its gap. The melt's height is fixed by an assumed volume for each oxide, which the added thickness mostly repeats.", "note": "This is one small glass. Its step scatters from glass to glass by 0.6 to 1.2 V, depending on the layer, so only the mean of many is a prediction. A state's shares are as our DFT code divides it among the atoms, and another division would give other shares.", "caution": "Some of these results are doubtful; see the notes after them.", "zero_of_the_shifts": "The blank only adds HfO₂ to HfO₂, which should shift nothing, yet its vacuum step lies 0.26 ± 0.05 V from that of the stack with no layer, for an unknown cause. So the zero of these shifts is unsure by about that much, and those from the blank were mostly more negative than the measured ones.", "threshold_shift_of_all_cells_V": {"mean": -0.411, "standard_error": 0.067, "cells": 126, "mean_from_the_stack_with_no_layer": -0.133}, "r2SCAN": {"vacuum_step_hafnia_less_silica_eV": -1.788, "slab_gap_eV": 1.588, "highest_filled_state_shares": {"O": 0.95, "Si": 0.02, "Hf": 0.0, "Ho": 0.02, "Ce": 0.01}, "lowest_empty_state_shares": {"O": 0.03, "Si": 0.0, "Hf": 0.0, "Ho": 0.0, "Ce": 0.97}, "threshold_shift_V": 0.422, "largest_force_left_eV_per_angstrom": 0.583, "dopants": {"Ce": {"effective_coordination_number": 4.91, "oxygen_bond_angstrom": 2.242, "share_of_its_oxygens_on_Si": 0.67, "share_of_its_oxygens_on_Hf": 0.22}, "Ho": {"effective_coordination_number": 5.26, "oxygen_bond_angstrom": 2.235, "share_of_its_oxygens_on_Si": 0.44, "share_of_its_oxygens_on_Hf": 0.63}}, "Si_O_Si_bridges": 39, "oxygens_on_one_Si": 18, "O_O_bonds": 0}, "structure_from_the_learned_potentials": {"cell_angstrom": [10.5, 10.5, 29.0], "elements": "O O O O O Si Si O Si Si Si Si O O O O O O Si O O O Si O Si Si O Si Si O O O O O O Si O O O O Si O O O O Si Si Si O O O Si Si Si O O O O O O O Si O O O Si O O Si Si O O Hf O O O Hf Hf O O O O Hf O O Hf O O Hf O Hf O O O Hf O O O O O Hf Hf O O O O O O O Hf O O O O O O O Hf Hf Hf Hf O O O O O Hf O O Hf Hf O O Hf Hf O O Hf Hf O Hf Hf O O Ho O O Ho O O O O O O Ho Ce Ho O Ce Ho O O O O Ho", "tags": "000111011101001011000011101100111010001100010100101011000010011110001111122112112121112111222211122221122222211211121122211122222212112112111221111111111111111111111", "positions_angstrom": [[0.65, 7.372, 8.502], [7.923, 1.244, 8.731], [8.606, 9.774, 5.718], [3.604, 2.352, 16.55], [3.104, 10.191, 10.446], [7.981, 6.71, 9.864], [7.054, 9.508, 6.16], [5.169, 9.002, 11.498], [8.324, 2.769, 9.032], [5.273, 7.416, 11.322], [3.577, 5.791, 7.093], [5.75, 0.999, 13.368], [9.646, 9.429, 8.025], [1.666, 3.479, 5.166], [8.957, 7.976, 9.979], [0.365, 2.667, 7.264], [9.489, 3.568, 12.341], [2.017, 5.982, 11.094], [6.63, 6.561, 6.896], [2.725, 1.775, 6.787], [2.504, 6.864, 6.494], [7.392, 6.573, 8.34], [8.303, 10.157, 13.964], [1.155, 1.127, 11.497], [8.11, 5.163, 17.1], [6.426, 0.661, 8.468], [5.572, 0.481, 9.802], [8.959, 3.95, 10.914], [10.016, 9.482, 6.457], [9.395, 3.806, 5.393], [9.761, 3.083, 9.737], [8.874, 5.511, 10.467], [4.63, 0.93, 12.203], [0.58, 0.2, 6.274], [7.476, 3.356, 10.34], [1.262, 1.297, 7.277], [8.175, 3.65, 7.706], [7.003, 2.709, 5.467], [6.77, 10.268, 13.324], [4.251, 6.974, 10.164], [0.353, 3.848, 6.117], [1.536, 0.612, 8.706], [5.041, 6.431, 7.184], [4.704, 3.821, 14.836], [3.737, 4.37, 6.347], [1.822, 6.091, 12.729], [5.783, 1.675, 5.776], [3.136, 2.977, 5.782], [8.27, 8.554, 18.396], [4.432, 2.27, 5.049], [8.166, 3.72, 17.882], [7.929, 3.869, 6.119], [3.271, 5.662, 10.106], [1.56, 0.166, 10.28], [6.676, 9.743, 7.733], [6.801, 7.912, 5.991], [5.627, 1.62, 7.41], [6.175, 0.134, 5.334], [2.378, 1.979, 14.358], [0.434, 5.36, 6.734], [0.163, 8.031, 6.041], [10.254, 8.526, 9.224], [0.616, 9.334, 10.314], [6.793, 6.996, 10.939], [6.472, 2.423, 13.28], [0.928, 6.899, 6.947], [2.892, 5.455, 8.524], [7.207, 5.324, 6.009], [4.594, 10.399, 10.942], [4.981, 2.487, 15.686], [4.136, 4.444, 10.759], [7.108, 4.932, 13.119], [3.27, 2.631, 18.61], [1.552, 0.098, 21.938], [10.297, 8.203, 23.948], [3.696, 9.088, 15.759], [6.571, 7.529, 18.723], [3.3, 1.514, 22.422], [10.474, 7.537, 16.101], [6.113, 7.702, 15.044], [6.801, 0.144, 23.893], [8.122, 10.078, 15.545], [10.298, 6.763, 22.425], [0.917, 10.341, 14.5], [9.223, 5.863, 18.079], [8.78, 4.872, 19.884], [5.048, 7.877, 22.135], [3.287, 1.258, 20.282], [1.757, 10.331, 19.533], [3.269, 4.181, 20.147], [5.049, 9.351, 23.523], [8.56, 5.349, 21.939], [3.299, 0.145, 23.895], [8.546, 7.875, 22.137], [0.662, 1.531, 13.443], [1.786, 9.165, 17.774], [6.744, 5.961, 17.469], [6.795, 8.203, 23.951], [5.049, 2.629, 22.131], [6.8, 5.394, 23.894], [5.049, 4.1, 23.522], [1.413, 4.977, 19.678], [6.963, 3.809, 20.122], [10.302, 5.394, 23.898], [3.299, 5.396, 23.896], [3.3, 8.205, 23.949], [8.56, 0.097, 21.939], [1.551, 5.348, 21.939], [10.301, 0.143, 23.896], [4.089, 7.476, 14.709], [10.251, 6.389, 20.322], [8.55, 2.626, 22.136], [3.345, 9.099, 19.812], [1.872, 1.184, 18.097], [10.307, 9.881, 19.722], [1.548, 7.876, 22.138], [1.86, 6.69, 18.732], [3.322, 7.773, 17.847], [3.298, 6.765, 22.424], [6.797, 6.764, 22.425], [1.55, 9.35, 23.524], [5.047, 1.014, 18.304], [6.788, 1.176, 20.333], [1.898, 3.962, 17.934], [5.054, 0.102, 21.938], [10.301, 2.953, 23.946], [8.55, 9.349, 23.524], [6.798, 2.955, 23.948], [1.552, 2.626, 22.134], [1.552, 4.099, 23.523], [8.273, 10.132, 19.732], [3.302, 2.954, 23.948], [4.599, 6.638, 19.092], [5.223, 4.928, 19.892], [6.798, 1.516, 22.423], [3.442, 6.481, 16.241], [6.913, 6.342, 20.311], [8.553, 4.1, 23.523], [4.991, 10.26, 19.857], [6.595, 9.07, 20.231], [6.75, 2.402, 18.576], [10.301, 1.513, 22.422], [5.05, 5.35, 21.937], [10.342, 3.724, 20.015], [8.459, 3.266, 14.184], [4.981, 0.994, 14.85], [8.851, 8.704, 13.438], [2.415, 0.35, 16.002], [2.49, 7.503, 13.393], [5.257, 8.888, 17.963], [5.072, 3.612, 18.387], [7.82, 0.693, 18.118], [0.297, 6.233, 13.177], [9.102, 1.007, 13.54], [2.085, 3.875, 15.403], [7.561, 6.786, 13.926], [6.348, 10.332, 16.581], [6.417, 2.287, 16.391], [5.029, 4.2, 12.68], [0.401, 8.187, 14.24], [8.317, 5.13, 15.508], [5.061, 6.688, 12.781], [0.112, 3.069, 14.748], [2.707, 4.904, 13.447], [10.394, 7.79, 18.162]]}, "structure_after_r2SCAN": {"cell_angstrom": [10.5, 10.5, 29.0], "elements": "O O O O O Si Si O Si Si Si Si O O O O O O Si O O O Si O Si Si O Si Si O O O O O O Si O O O O Si O O O O Si Si Si O O O Si Si Si O O O O O O O Si O O O Si O O Si Si O O Hf O O O Hf Hf O O O O Hf O O Hf O O Hf O Hf O O O Hf O O O O O Hf Hf O O O O O O O Hf O O O O O O O Hf Hf Hf Hf O O O O O Hf O O Hf Hf O O Hf Hf O O Hf Hf O Hf Hf O O Ho O O Ho O O O O O O Ho Ce Ho O Ce Ho O O O O Ho", "tags": "000111011101001011000011101100111010001100010100101011000010011110001111122112112121112111222211122221122222211211121122211122222212112112111221111111111111111111111", "positions_angstrom": [[0.65, 7.372, 8.502], [7.923, 1.244, 8.731], [8.606, 9.774, 5.718], [3.894, 2.684, 16.225], [3.132, 10.053, 10.421], [8.038, 6.651, 9.829], [7.054, 9.508, 6.16], [5.388, 8.98, 11.328], [8.351, 2.764, 9.021], [5.313, 7.391, 11.174], [3.577, 5.791, 7.093], [5.903, 1.083, 13.142], [9.646, 9.429, 8.025], [1.666, 3.479, 5.166], [8.912, 7.988, 9.986], [0.365, 2.667, 7.264], [9.749, 3.524, 12.246], [2.047, 5.964, 11.099], [6.63, 6.561, 6.896], [2.725, 1.775, 6.787], [2.504, 6.864, 6.494], [7.392, 6.573, 8.34], [8.425, 10.152, 13.857], [1.233, 1.106, 11.415], [8.761, 5.006, 16.966], [6.426, 0.661, 8.468], [5.543, 0.544, 9.773], [9.181, 3.965, 10.844], [10.016, 9.482, 6.457], [9.395, 3.806, 5.393], [9.826, 3.018, 9.658], [9.065, 5.506, 10.34], [4.673, 0.835, 12.145], [0.58, 0.2, 6.274], [7.599, 3.438, 10.38], [1.262, 1.297, 7.277], [8.175, 3.65, 7.706], [7.003, 2.709, 5.467], [6.892, 10.32, 13.239], [4.207, 7.046, 10.067], [0.353, 3.848, 6.117], [1.536, 0.612, 8.706], [5.041, 6.431, 7.184], [5.139, 4.021, 14.354], [3.737, 4.37, 6.347], [1.803, 6.193, 12.713], [5.783, 1.675, 5.776], [3.136, 2.977, 5.782], [8.649, 8.405, 18.377], [4.432, 2.27, 5.049], [8.528, 3.625, 17.781], [7.929, 3.869, 6.119], [3.295, 5.686, 10.092], [1.604, 0.102, 10.239], [6.676, 9.743, 7.733], [6.801, 7.912, 5.991], [5.627, 1.62, 7.41], [6.175, 0.134, 5.334], [2.542, 2.106, 14.111], [0.434, 5.36, 6.734], [0.163, 8.031, 6.041], [10.234, 8.513, 9.225], [0.62, 9.305, 10.31], [6.744, 6.683, 10.824], [6.732, 2.432, 12.878], [0.928, 6.899, 6.947], [2.892, 5.455, 8.524], [7.207, 5.324, 6.009], [4.624, 10.333, 10.876], [5.286, 2.795, 15.37], [4.255, 4.516, 10.702], [7.618, 5.141, 13.139], [3.51, 2.654, 18.301], [1.738, 0.046, 21.678], [10.482, 8.151, 23.688], [4.233, 9.362, 15.224], [6.833, 7.506, 18.484], [3.485, 1.462, 22.162], [9.99, 7.545, 15.728], [6.366, 7.536, 14.864], [6.987, 0.093, 23.633], [8.18, 9.831, 15.41], [10.483, 6.711, 22.165], [1.187, 10.451, 14.403], [10.028, 5.526, 17.839], [8.999, 4.78, 19.697], [5.234, 7.826, 21.874], [3.487, 1.237, 19.962], [1.98, 10.343, 19.137], [3.458, 4.16, 19.85], [5.235, 9.299, 23.263], [8.746, 5.297, 21.679], [3.485, 0.093, 23.634], [8.732, 7.823, 21.877], [0.796, 1.607, 13.319], [1.932, 9.036, 17.445], [7.54, 6.043, 17.251], [6.981, 8.152, 23.691], [5.234, 2.577, 21.871], [6.986, 5.342, 23.634], [5.235, 4.048, 23.262], [1.548, 4.905, 19.424], [7.174, 3.732, 19.886], [10.488, 5.342, 23.638], [3.485, 5.344, 23.636], [3.486, 8.153, 23.689], [8.746, 0.046, 21.679], [1.737, 5.296, 21.679], [10.487, 0.091, 23.636], [4.351, 7.546, 14.468], [10.413, 6.364, 20.084], [8.735, 2.574, 21.876], [3.557, 9.093, 19.516], [2.258, 1.126, 17.656], [10.536, 10.087, 19.428], [1.734, 7.824, 21.878], [2.079, 6.664, 18.607], [3.537, 7.728, 17.762], [3.483, 6.713, 22.163], [6.982, 6.713, 22.165], [1.735, 9.298, 23.264], [5.224, 1.002, 17.921], [6.93, 1.138, 20.043], [2.025, 3.899, 17.708], [5.24, 0.05, 21.678], [10.487, 2.901, 23.686], [8.735, 9.297, 23.264], [6.983, 2.903, 23.687], [1.738, 2.574, 21.874], [1.737, 4.047, 23.263], [8.495, 10.112, 19.457], [3.487, 2.902, 23.688], [4.925, 6.521, 18.738], [5.455, 4.847, 19.685], [6.984, 1.464, 22.163], [3.589, 6.714, 16.059], [7.112, 6.28, 20.052], [8.738, 4.048, 23.263], [5.221, 10.279, 19.55], [6.78, 9.031, 19.938], [6.987, 2.352, 18.269], [10.486, 1.461, 22.162], [5.236, 5.298, 21.677], [10.524, 3.629, 19.951], [8.621, 3.216, 14.055], [5.177, 1.26, 14.631], [9.139, 8.822, 13.251], [2.884, 0.542, 15.579], [2.564, 7.604, 13.306], [5.488, 8.846, 17.685], [5.332, 3.582, 18.151], [7.92, 0.566, 17.825], [0.25, 6.52, 13.063], [9.225, 1.023, 13.558], [2.093, 3.885, 15.273], [8.3, 6.911, 14.438], [6.282, 10.282, 16.185], [6.731, 2.517, 16.069], [5.833, 4.481, 12.242], [0.632, 8.41, 14.127], [8.91, 4.901, 15.395], [4.991, 6.683, 12.601], [0.208, 3.006, 14.703], [2.463, 5.03, 13.577], [10.611, 7.677, 17.856]]}, "notes_on_the_results": {"known_limit": "Where our DFT code holds a lanthanide's 4f shell in the core, it uses pslibrary's PAW files with an added f projector. That projector was set by agreement with VASP, so a repeat in VASP isn't wholly independent. "}, "run_times": ["melt and quench of 2 cells with the learned potential PET-MAD, 64 runs (165 atoms): 2,097 to 5,542 s each on 4 vCPUs (AMD EPYC, Intel Xeon).", "r²SCAN relaxation in our DFT code, 128 runs (165 atoms): 341 to 6,477 s each on 16 vCPUs (AMD EPYC, Intel Xeon).", "HSE06 single point in our DFT code, 4 runs (165 atoms): 601 to 777 s each on 16 vCPUs (AMD EPYC)."]}